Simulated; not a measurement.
{"formula": "Mg23Al30", "space_group": "R-3", "property": "surface energy and work function", "of": {"face": "(0 1 -1 2)", "terminations": ["Mg (out of MgAl), with Mg at 0.10 Å, MgAl at 0.23 Å and Al at 0.44 Å beneath it as cut", "Al (out of MgAl), with Al at 0.17 Å, Al at 0.50 Å, Mg at 0.63 Å, Al at 0.76 Å, MgAl at 0.99 Å, Al at 1.16 Å, 2 Mg at 1.29 Å, MgAl at 1.68 Å, Al at 1.92 Å, MgAl at 2.07 Å, MgAl at 2.34 Å, MgAl at 2.83 Å, MgAl at 2.98 Å, Al at 3.10 Å, MgAl2 at 3.44 Å, MgAl2 at 3.92 Å, Al at 4.26 Å, MgAl at 4.38 Å, MgAl at 4.53 Å, MgAl at 5.03 Å, MgAl at 5.29 Å, Al at 5.45 Å, MgAl at 5.69 Å, 2 Mg at 6.07 Å, Al at 6.21 Å, MgAl at 6.38 Å, Al at 6.60 Å, Mg at 6.74 Å, Al at 6.87 Å, Al at 7.19 Å, MgAl at 7.40 Å and Mg at 7.53 Å beneath it as cut"]}, "method": {"name": "r²SCAN on a slab", "program": "dft", "known_error": "In our r²SCAN tests, work functions were 0.2 eV too low on average and up to 0.7 (37 faces of 16 crystals), and five elements' mean surface energies within 21% of measurement; compounds' are untested."}, "notes": ["The surface stress is rough: in our test on one face of a metal, it went from 0.8 to 1.9 N/m with the mesh and the thickness.", "The cut shares one plane's atoms unevenly between the two sides, and a face that ends in a whole plane can have very different values.", "The slab's two sides differ, so its energy and stress are their means, and any pair of numbers is in the order of the terminations.", "The slab is bare and stoichiometric. A learned potential (PET-OMat) chose its cut and starting positions, from which r²SCAN relaxed it, with its middle held. A reconstruction may have been missed, and no other thickness was tried."], "structure": {"cell": {"a": 12.675, "c": 21.542}, "sites": [["Mg", "3a", 0, 0, 0], ["Mg", "6c", 0, 0, 0.1639], ["Mg", "6c", 0, 0, 0.4231], ["Mg", "18f", 0.0294, 0.2609, 0.8183], ["Mg", "18f", 0.0438, 0.2628, 0.3753], ["Mg", "18f", 0.0647, 0.5078, 0.6268], ["Al", "18f", 0.0171, 0.1324, 0.7014], ["Al", "18f", 0.0328, 0.2199, 0.2287], ["Al", "18f", 0.0364, 0.2655, 0.6041], ["Al", "18f", 0.0722, 0.221, 0.0961], ["Al", "18f", 0.0889, 0.8519, 0.5016]], "relaxed_in": "r²SCAN", "starting_structure": "a calculated one from the Materials Project", "slab": {"atoms": 106, "thickness_A": 15.4, "surface_cell": {"a": 10.25, "b": 12.68, "gamma": 90.0}}}, "values": {"mean_surface_energy_J_per_m2": 0.85, "work_function_eV": [3.72, 3.98], "mean_tensile_surface_stress_averaged_over_directions_N_per_m": 1.0, "outer_atoms_move_out_from_slab_middle_A": [{"Mg": -0.22}, {"Al": -0.13}]}, "ground_state": {"method": "r²SCAN", "program": "dft", "energy_above_hull_meV_per_atom": 1, "magnetic_order": "none"}, "notes_on_the_results": {"notes": ["The cut breaks 35.4 Mg–Al (2.81 to 3.24 Å), 10.0 Mg–Mg (3.08 to 3.53 Å) and 6.2 Al–Al (2.63 to 2.74 Å) bonds per nm², for the two new faces together.", "Another cut of this face gives 0.85 J/m², as the mean of its two sides."]}, "run_times": {"this_property": ["The learned potential PET-OMat, first guess at the structure, which DFT may not use (53 atoms): 11 s on 4 vCPUs (AMD EPYC).", "The learned potential PET-OMat, screening and relaxations of candidate slabs, 4 runs: from 72 s to 4.7 min (both of those: at most 112 atoms, 1 face) on 16 vCPUs, summing to 12 min.", "r²SCAN relaxation in a fixed cell, 6 runs (106 atoms, cell with vacuum): from 59 s (9 k-points, 4 steps) to 2.6 min (16 k-points, 4 steps) on 16 vCPUs (AMD EPYC), summing to 11 min.", "r²SCAN single point, 9 runs: from 34 s (53 atoms, 250 k-points) to 4.0 min (106 atoms, 36 k-points, cell with vacuum) on 16 vCPUs (AMD EPYC), summing to 21 min.", "Together these used 12 vCPU-hours.", "These runs were for 6 cuts of its faces together."]}}